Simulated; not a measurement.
{"formula": "CaPdSi3", "space_group": "I4mm", "property": "orbital make-up of the electronic states", "method": {"name": "r²SCAN, with Löwdin's projections of the states", "program": "our DFT code", "known_error": "In our tests on 61 crystals, our DFT code and VASP agreed within 0.05 eV on a centre and 1 point on a share nine times in ten, but another choice of orbitals often changes a share by 10 to 60% of itself, and typically moves a centre by 0.1 eV, or by 0.3 for an early metal's d and 0.7 for a metal's p."}, "notes": ["Our DFT code projects the states on free atoms' orbitals, made orthogonal by Löwdin's method, and our own script averages over energy, so counts and shares are approximate.", "A shell's centre is the mean energy of the middle 80% of its filled states, over all its element's atoms, and its marks are the means around their 10% and 90% points. Its count includes its share of the bonds, so a formally empty shell has one too.", "Energies are from the Fermi level, and states are counted down to −12 eV, or −17 for Si 3p. A shell may have gaps between its marks, so its centre is a mean and needn't be a level. Weight in a distant band can pull a mark far out, and the centre too.", "Densities of states are of both spins, and are converged to about 5%, except beside narrow peaks and in dips. Those at the Fermi level are averaged over about 0.1 eV, so beside a steep edge they take in its tail.", "The rest of the states lies in shells that aren't named, such as most elements' outer s, or in no orbital, as between the atoms. Most metals' empty p shells aren't projected on, so their neighbours' counts and shares take in part of that weight.", "The empty d shell of Ca is projected on for the shares, and not for the counts.", "The d shell of Ca is wide enough to take in part of the neighbours' states, so its weight at the Fermi level can be too high."], "structure": {"cell": {"a": 4.197, "c": 9.989}, "sites": [["Ca", "2a", 0, 0, 0], ["Pd", "2a", 0, 0, 0.3622], ["Si", "2a", 0, 0, 0.6029], ["Si", "4b", 0, 0.5, 0.2419]], "relaxed_in": "r²SCAN", "starting_structure": "a calculated one from the Alexandria database"}, "values": {"filled_shells": {"Pd 4d": {"electrons_per_atom": 9.3, "centre_eV": -4.54, "lower_mark_eV": -6.2, "upper_mark_eV": -2.6}, "Si 3p": {"electrons_per_atom": 2.9, "centre_eV": -3.99, "lower_mark_eV": -8.7, "upper_mark_eV": -0.9}}, "states_at_the_fermi_level_per_eV_per_atom": 0.29, "mean_states_per_eV_per_atom_in_ranges_from_the_fermi_level": {"−1.5 to 0 eV": 0.37, "−0.3 to 0 eV": 0.29, "0 to 0.3 eV": 0.29, "0 to 1.5 eV": 0.23}, "shares_at_the_fermi_level_percent": {"Si 3p": 58, "Pd 4d": 11, "Ca 3d": 11, "the rest": 20}, "states_at_the_fermi_level_per_eV_per_atom_of_its_element": {"Ca 3d": 0.16, "Pd 4d": 0.16, "Si 3p": 0.28}}, "ground_state": {"method": "r²SCAN", "program": "our DFT code", "energy_above_hull_meV_per_atom": 45, "magnetic_order": "none"}, "notes_on_the_results": {"notes": ["Within 1.5 eV of the Fermi level the density of states, per eV and atom and averaged over about 0.1 eV, is highest (0.46) at −1.15 eV. Within 1.5 eV of the Fermi level it is lowest (0.17) at +1.15 eV."]}, "run_times": {"this_property": ["Our DFT code, r²SCAN single point with density of states, 2 runs (5 atoms, 9×9×9 k-mesh, 17×17×17 k-mesh for the density of states): 23 to 25 s each on 4 vCPUs (AMD EPYC).", "Of these, the runs added for the analysis of the shells (methods run: r²SCAN) used 92 vCPU-seconds.", "Of these, the runs added for the analysis of the Fermi level (methods run: r²SCAN) used 1.7 vCPU-minutes.", "A calculation may also rest on runs that weren't added for it."]}}